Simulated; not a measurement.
{"formula": "MgSnN2", "space_group": "I-42d", "property": "orbital make-up of the electronic states", "method": {"name": "r²SCAN, with Löwdin's projections of the states", "program": "our DFT code", "known_error": "In our tests on 61 crystals, our DFT code and VASP agreed within 0.05 eV on a centre and 1 point on a share nine times in ten, but another choice of orbitals often changes a share by 10 to 60% of itself, and typically moves a centre by 0.1 eV, or by 0.3 for an early metal's d and 0.7 for a metal's p."}, "notes": ["Our DFT code projects the states on free atoms' orbitals, made orthogonal by Löwdin's method, and our own script averages over energy, so counts and shares are approximate.", "A shell's centre is the mean energy of the middle 80% of its filled states, over all its element's atoms, and its marks are the means around their 10% and 90% points. Its count includes its share of the bonds, so a formally empty shell has one too.", "What a shell has below the lowest energy that is counted, as in the 2s bands of N, O and F, is left out, so its count can be short.", "Energies are from the valence-band top, and states are counted down to −12 eV, or −17 for Sn 5s. A shell may have gaps between its marks, so its centre is a mean and needn't be a level. Weight in a distant band can pull a mark far out, and the centre too.", "The shares of the highest filled and the lowest empty state are means over any states that are degenerate with them. Those within 0.3 eV can differ, since a flatter band nearby can outweigh that state.", "These states are calculated without spin–orbit coupling, which would split Sn 5p.", "The remaining notes are on the crystal's structure and ground state.", "The gap in r²SCAN is typically 20 to 30% too narrow, by our tests."], "caution": "Some of these results are doubtful; see the notes after them.", "values": {"filled_shells": {"Sn 5s": {"electrons_per_atom": 1.0, "centre_eV": -7.87, "lower_mark_eV": -14.6, "upper_mark_eV": -4.4}, "Sn 5p": {"electrons_per_atom": 1.2, "centre_eV": -2.94, "lower_mark_eV": -4.9, "upper_mark_eV": -1.4}, "N 2p": {"electrons_per_atom": 4.6, "centre_eV": -1.86, "lower_mark_eV": -4.8, "upper_mark_eV": -0.4}}, "shares_within_0.3_eV_of_the_valence_band_top_percent": {"N 2p": 96, "Sn 5p": 1, "the rest": 4}, "shares_within_0.3_eV_of_the_conduction_band_bottom_percent": {"N 2p": 22, "Sn 5s": 19, "Sn 5p": 1, "the rest": 59}, "shares_of_the_highest_filled_state_percent": {"N 2p": 97, "the rest": 3}, "shares_of_the_lowest_empty_state_percent": {"Sn 5s": 20, "N 2p": 14, "the rest": 66}}, "structure": {"cell": {"a": 4.83, "c": 9.564}, "sites": [["Mg", "4a", 0, 0, 0], ["Sn", "4b", 0, 0, 0.5], ["N", "8d", 0.254, 0.25, 0.125]], "relaxed_in": "r²SCAN", "starting_structure": "a calculated one from the Open Quantum Materials Database"}, "ground_state": {"method": "r²SCAN", "program": "our DFT code", "energy_above_hull_meV_per_atom": 21, "magnetic_order": "none"}, "notes_on_the_results": {"notes": ["The rest of the states lies in shells that aren't named, such as most elements' outer s, or in no orbital, as between the atoms. At the conduction-band bottom it is so large that the named shells are a poor description. Most metals' empty p shells aren't projected on, so their neighbours' counts and shares take in part of that weight.", "The remaining notes are on the crystal's structure and ground state.", "The crystal lies 21 meV per atom above another structure of this formula, one from the Materials Project in space group Pna2_1."]}, "run_times": {"this_property": ["Our DFT code, r²SCAN single point with density of states (8 atoms, 6×6×6 k-mesh, 13×13×13 k-mesh for the density of states): 12 s on 16 vCPUs (AMD EPYC)."]}}